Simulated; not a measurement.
{"series": "WSi₂N₄ on one layer, parallel, on a common lattice", "what_changes": "the lower layer", "about": "These values are gathered from the members' own records, and the series may have further members that aren't given here. A pair of members is compared in the methods that have both. The methods disagree on it if two put it in opposite orders, each by more than any stated margin, and it's otherwise too close to tell if one is within that margin. Signs are counted likewise. A percentage is null where the mean size is within the margin. Agreement between methods doesn't show that they're right.", "quantities": [{"quantity": "the size of the change in the potential's step between the two hollow stackings, in mV", "methods_and_checks": ["Plane-wave PAW DFT in VASP, for free-standing layers with static nuclei, each in its method's own structure. Any values in HSE06 or the RPA are instead single points on the r²SCAN+rVV10 structures. Each layer's type of structure is assumed, and it may never have been made in that form. r²SCAN+rVV10's steps are 10% off measured ones in bilayers and 20% in thicker stacks, for BN and dichalcogenides. It puts MoS₂'s above those of WS₂, MoSe₂ and WSe₂, where the one study of all four puts it lowest. Barriers, binding energies and gaps weren't checked against measurements, and the one wall's width that was is 51% too large. "], "members": [{"member": "MoSi₂N₄", "r²SCAN+rVV10": 264.1, "LDA": 275.8, "HSE06-D3(BJ)": 255.6}, {"member": "WSi₂N₄", "r²SCAN+rVV10": 267.2, "LDA": 277.3, "HSE06-D3(BJ)": 258.6}], "agreement": {"margin": 1.0, "all methods": {"on_each_member's_sign": {"agree": 2, "disagree": 0}, "on_each_pair's_order": {"agree": 1, "disagree": 0}}, "LDA against r²SCAN+rVV10": {"on_each_member's_sign": {"agree": 2, "disagree": 0}, "on_each_pair's_order": {"agree": 1, "disagree": 0}, "mean_difference": 10.9, "mean_absolute_difference_as_percent_of_the_mean_size": 4.1, "mean_absolute_difference_in_changes_between_members_as_percent_of_their_mean_size": 51.6}, "HSE06-D3(BJ) against r²SCAN+rVV10": {"on_each_member's_sign": {"agree": 2, "disagree": 0}, "on_each_pair's_order": {"agree": 1, "disagree": 0}, "mean_difference": -8.55, "mean_absolute_difference_as_percent_of_the_mean_size": 3.2, "mean_absolute_difference_in_changes_between_members_as_percent_of_their_mean_size": 3.2}}}, {"quantity": "the barrier to sliding out of the lower hollow, in meV per cell"}, {"quantity": "the binding energy, in meV/Å²"}, {"quantity": "the spacing in the lower hollow, in Å", "methods_and_checks": ["Plane-wave PAW DFT in VASP, for free-standing layers with static nuclei, each in its method's own structure. Any values in HSE06 or the RPA are instead single points on the r²SCAN+rVV10 structures. Each layer's type of structure is assumed, and it may never have been made in that form. r²SCAN+rVV10's steps are 10% off measured ones in bilayers and 20% in thicker stacks, for BN and dichalcogenides. It puts MoS₂'s above those of WS₂, MoSe₂ and WSe₂, where the one study of all four puts it lowest. Barriers, binding energies and gaps weren't checked against measurements, and the one wall's width that was is 51% too large. "], "members": [{"member": "MoSi₂N₄", "r²SCAN+rVV10": 2.994, "LDA": 2.999}, {"member": "WSi₂N₄", "r²SCAN+rVV10": 2.994, "LDA": 3.004}], "agreement": {"margin": 0.005, "all methods": {"on_each_member's_sign": {"agree": 2, "disagree": 0}, "on_each_pair's_order": {"agree": 0, "disagree": 0, "too_close_to_tell": 1}}, "LDA against r²SCAN+rVV10": {"on_each_member's_sign": {"agree": 2, "disagree": 0}, "on_each_pair's_order": {"agree": 0, "disagree": 0, "too_close_to_tell": 1}, "mean_difference": 0.0075, "mean_absolute_difference_as_percent_of_the_mean_size": 0.3, "mean_absolute_difference_in_changes_between_members_as_percent_of_their_mean_size": null}}}, {"quantity": "the gap in the hollow that is lower in r²SCAN+rVV10, in eV", "methods_and_checks": ["Plane-wave PAW DFT in VASP, for free-standing layers with static nuclei, each in its method's own structure. Any values in HSE06 or the RPA are instead single points on the r²SCAN+rVV10 structures. Each layer's type of structure is assumed, and it may never have been made in that form. r²SCAN+rVV10's steps are 10% off measured ones in bilayers and 20% in thicker stacks, for BN and dichalcogenides. It puts MoS₂'s above those of WS₂, MoSe₂ and WSe₂, where the one study of all four puts it lowest. Barriers, binding energies and gaps weren't checked against measurements, and the one wall's width that was is 51% too large. "], "members": [{"member": "MoSi₂N₄", "r²SCAN+rVV10": 1.525, "LDA": 1.391, "HSE06": 1.938}, {"member": "WSi₂N₄", "r²SCAN+rVV10": 2.115, "LDA": 1.918, "HSE06": 2.596}], "agreement": {"margin": 0.02, "all methods": {"on_each_member's_sign": {"agree": 2, "disagree": 0}, "on_each_pair's_order": {"agree": 1, "disagree": 0}}, "LDA against r²SCAN+rVV10": {"on_each_member's_sign": {"agree": 2, "disagree": 0}, "on_each_pair's_order": {"agree": 1, "disagree": 0}, "mean_difference": -0.166, "mean_absolute_difference_as_percent_of_the_mean_size": 9.1, "mean_absolute_difference_in_changes_between_members_as_percent_of_their_mean_size": 10.7}, "HSE06 against r²SCAN+rVV10": {"on_each_member's_sign": {"agree": 2, "disagree": 0}, "on_each_pair's_order": {"agree": 1, "disagree": 0}, "mean_difference": 0.447, "mean_absolute_difference_as_percent_of_the_mean_size": 24.6, "mean_absolute_difference_in_changes_between_members_as_percent_of_their_mean_size": 11.5}}}]}